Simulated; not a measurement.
{"material": "amorphous SiO₂/largely crystalline HfO₂ with an oxide layer of 75% Li and 25% Y", "family": "dipole layers between amorphous silica and largely crystalline hafnia", "design": {"dopant": "Y", "codopant": "Li", "share": 75}, "added_cations_1e14_per_cm2": {"Li": 5.44, "Y": 1.81}, "method": "Learned potentials made this structure. NEP89 quenched the two films, and PET-MAD relaxed them, and then, with every mass set to 25 u, melted the middle of the stack at 5000 K, held it at 3200 K for 4.5 ps, cooled it to 1400 K in 9 ps and then to 100 K, and relaxed it. r²SCAN at 500 eV (PAW, Γ point, dipole correction) then relaxed it for up to 12 steps, towards 0.12 eV/Å. Atoms tagged 0 stayed where the potentials put them, and those tagged 2 moved as one body. The undoped stacks' and crystalline oxides' values were calculated beforehand in the DFT code, with the same PAW files. A threshold shift is the vacuum step of a blank, which is the same stack with a layer of HfO₂, less this stack's.", "check_against_measurements": "This method missed its check: for six elements, differences between mean shifts were 0.32 V off, where 0.25 was allowed and predicting no change gives 0.44. That supports a large change's direction, and not its size. The other quantities are unchecked. No measured shift was compared for Li. Measured with Y alone, in other stacks: −0.14 V for 0.1 nm of its oxide, and −0.22 V for 0.7 nm (Zheng et al., IEEE Transactions on Electron Devices, 2022).", "limits": "There is no silicon channel, gate metal or fixed charge, and the layer was put at the interface by hand. The potentials have no explicit long-range electrostatics. PET-MAD's energies favour large dipoles more than r²SCAN's do, so it probably exaggerates differences between layers. The slab's free faces can set its gap. The melt's height is fixed by an assumed volume for each oxide, which the added thickness mostly repeats.", "note": "This is one small glass. Its step scatters from glass to glass by 0.6 to 1.2 V, depending on the layer, so only the mean of many is a prediction. A state's shares are as the DFT code divides it among the atoms, and another division would give other shares.", "zero_of_the_shifts": "The blank only adds HfO₂ to HfO₂, which should shift nothing, yet its vacuum step lies 0.26 ± 0.05 V from that of the stack with no layer, for an unknown cause. So the zero of these shifts is unsure by about that much, and those from the blank were mostly more negative than the measured ones.", "threshold_shift_of_all_cells_V": {"mean": -0.751, "standard_error": 0.082, "cells": 127, "mean_from_the_stack_with_no_layer": -0.49}, "r2SCAN": {"vacuum_step_hafnia_less_silica_eV": -0.01, "slab_gap_eV": 4.331, "highest_filled_state_shares": {"O": 0.95, "Si": 0.0, "Hf": 0.04, "Li": 0.0, "Y": 0.0}, "lowest_empty_state_shares": {"O": 0.69, "Si": 0.22, "Hf": 0.02, "Li": 0.06, "Y": 0.01}, "threshold_shift_V": -1.896, "largest_force_left_eV_per_angstrom": 0.078, "dopants": {"Li": {"effective_coordination_number": 2.81, "oxygen_bond_angstrom": 1.976, "share_of_its_oxygens_on_Si": 0.53, "share_of_its_oxygens_on_Hf": 0.53}, "Y": {"effective_coordination_number": 5.27, "oxygen_bond_angstrom": 2.246, "share_of_its_oxygens_on_Si": 0.45, "share_of_its_oxygens_on_Hf": 0.64}}, "Si_O_Si_bridges": 43, "oxygens_on_one_Si": 10, "O_O_bonds": 0}, "structure_from_the_learned_potentials": {"cell_angstrom": [10.5, 10.5, 28.0], "elements": "O O O O O Si O Si O O O O Si O Si O Si O Si O O O O Si O Si Si Si O Si O O O Si O Si Si O Si Si O O Si O O Si O Si O O O O O O O Si Si O O O O Si O O O O O O Si O O Si O Hf O O O O Hf Hf O O Hf O O Hf O O Hf O Hf O O O O O Hf O Hf O O O O O O O Hf O O O Hf Hf Hf O O Hf O Hf Hf O O O Hf Hf Hf O O O O O O Hf Hf Hf O O Hf O O O O O O Hf Li O Li Y Y Li Li O O Li Li O O O", "tags": "00010111010101100110000000010110111000000010110111001100010111111011110112222121121122112121222212112222122121122112121222111122211211121111121211111111111111", "positions_angstrom": [[1.98, 3.914, 7.981], [7.871, 2.614, 8.099], [5.545, 5.747, 6.603], [5.301, 8.44, 10.583], [4.013, 0.08, 6.023], [1.344, 1.762, 12.067], [3.831, 5.903, 10.192], [0.816, 4.94, 11.745], [9.98, 6.447, 5.221], [7.689, 9.869, 12.126], [4.756, 4.007, 8.371], [5.756, 2.322, 11.882], [0.583, 4.335, 8.711], [7.292, 9.716, 9.493], [4.092, 9.108, 11.502], [0.914, 9.46, 8.961], [7.845, 2.907, 6.484], [0.812, 3.315, 12.024], [2.026, 0.093, 9.593], [8.814, 4.104, 5.963], [8.344, 1.584, 5.649], [6.611, 7.559, 8.28], [1.002, 4.284, 5.568], [5.262, 9.753, 6.639], [1.362, 9.98, 6.447], [8.335, 0.04, 6.171], [10.143, 5.045, 6.062], [0.009, 0.096, 14.509], [5.351, 8.254, 6.016], [6.165, 5.728, 13.543], [0.492, 0.941, 13.144], [2.798, 0.661, 8.275], [10.174, 5.87, 12.353], [8.4, 9.935, 10.67], [2.962, 1.613, 12.423], [9.176, 7.733, 5.86], [5.084, 4.227, 6.801], [10.095, 8.07, 7.156], [2.203, 3.553, 6.393], [0.196, 9.522, 7.512], [6.27, 3.27, 6.233], [4.989, 9.603, 8.226], [4.112, 2.728, 12.122], [9.394, 0.018, 7.426], [9.004, 0.878, 10.103], [4.554, 4.489, 9.872], [2.123, 1.965, 6.088], [3.531, 6.319, 11.765], [1.214, 0.087, 15.603], [6.042, 4.577, 10.496], [6.756, 10.362, 6.51], [8.835, 9.25, 5.242], [3.103, 7.87, 11.879], [9.434, 8.674, 10.742], [10.26, 2.956, 8.884], [2.582, 0.539, 6.675], [6.294, 7.138, 6.733], [3.174, 9.971, 10.503], [7.734, 7.048, 6.052], [4.885, 6.162, 12.624], [8.155, 3.148, 10.734], [6.811, 3.6, 11.516], [7.026, 4.439, 12.89], [2.265, 5.468, 12.265], [1.244, 1.139, 10.542], [10.331, 5.324, 7.664], [3.714, 3.354, 10.675], [0.769, 5.161, 10.085], [8.818, 2.351, 9.44], [5.632, 5.216, 15.004], [3.7, 4.014, 5.985], [6.03, 8.797, 9.185], [3.483, 7.619, 17.086], [1.884, 7.389, 21.251], [5.382, 0.706, 22.779], [0.134, 1.019, 20.952], [5.38, 3.513, 22.716], [3.395, 5.005, 16.784], [8.885, 2.139, 21.246], [5.408, 1.163, 17.352], [9.114, 10.133, 18.383], [1.882, 0.706, 22.774], [3.631, 3.862, 18.721], [0.083, 2.228, 17.17], [5.385, 8.766, 22.725], [5.385, 7.39, 21.255], [2.103, 2.677, 15.38], [1.746, 10.16, 18.452], [3.635, 10.055, 22.35], [1.91, 7.641, 19.132], [0.135, 10.057, 22.348], [3.745, 10.476, 16.9], [3.633, 1.02, 20.958], [8.884, 5.954, 22.776], [5.379, 5.952, 22.778], [7.138, 8.798, 20.773], [2.012, 1.244, 17.036], [0.133, 6.272, 20.956], [8.716, 1.179, 17.129], [5.408, 7.709, 19.009], [1.882, 5.953, 22.772], [3.633, 6.273, 20.956], [1.88, 3.513, 22.711], [7.133, 6.274, 20.963], [3.732, 2.501, 17.292], [3.627, 3.543, 20.761], [0.131, 4.802, 22.341], [5.346, 10.181, 18.837], [0.133, 8.793, 20.77], [1.886, 4.969, 18.934], [0.139, 3.662, 18.654], [3.63, 4.803, 22.342], [5.382, 2.139, 21.249], [8.836, 2.389, 19.05], [0.156, 5.029, 16.983], [7.135, 10.056, 22.354], [5.485, 2.386, 19.102], [1.882, 2.138, 21.243], [7.089, 9.013, 18.562], [1.887, 8.764, 22.72], [8.882, 3.515, 22.715], [0.128, 3.544, 20.758], [1.873, 6.352, 17.488], [3.876, 3.461, 15.329], [0.183, 8.932, 18.696], [7.03, 10.438, 17.012], [7.132, 3.547, 20.763], [7.134, 1.024, 20.965], [8.885, 8.765, 22.728], [7.457, 5.069, 16.996], [8.963, 4.942, 19.012], [7.132, 4.804, 22.347], [7.18, 3.798, 18.653], [3.645, 9.057, 18.513], [8.89, 7.661, 19.155], [8.888, 0.707, 22.776], [8.945, 6.338, 17.559], [1.876, 2.414, 19.054], [5.067, 1.85, 15.3], [7.344, 7.648, 17.104], [4.085, 3.716, 13.353], [3.642, 8.797, 20.769], [10.108, 9.11, 14.051], [8.885, 7.392, 21.256], [6.277, 0.556, 12.523], [5.384, 4.894, 18.67], [6.975, 3.846, 15.614], [9.141, 7.786, 12.788], [5.46, 6.381, 17.069], [0.468, 3.457, 15.7], [6.321, 8.669, 12.933], [4.769, 9.825, 12.764], [7.147, 2.511, 17.027], [0.082, 7.676, 9.731], [4.049, 0.284, 14.521], [0.171, 7.578, 17.181], [9.257, 0.888, 15.225], [7.145, 7.027, 13.532]]}, "structure_after_r2SCAN": {"cell_angstrom": [10.5, 10.5, 28.0], "elements": "O O O O O Si O Si O O O O Si O Si O Si O Si O O O O Si O Si Si Si O Si O O O Si O Si Si O Si Si O O Si O O Si O Si O O O O O O O Si Si O O O O Si O O O O O O Si O O Si O Hf O O O O Hf Hf O O Hf O O Hf O O Hf O Hf O O O O O Hf O Hf O O O O O O O Hf O O O Hf Hf Hf O O Hf O Hf Hf O O O Hf Hf Hf O O O O O O Hf Hf Hf O O Hf O O O O O O Hf Li O Li Y Y Li Li O O Li Li O O O", "tags": "00010111010101100110000000010110111000000010110111001100010111111011110112222121121122112121222212112222122121122112121222111122211211121111121211111111111111", "positions_angstrom": [[1.98, 3.914, 7.981], [7.871, 2.614, 8.099], [5.545, 5.747, 6.603], [5.328, 8.434, 10.586], [4.013, 0.08, 6.023], [1.498, 1.755, 11.987], [3.874, 5.906, 10.187], [0.895, 4.911, 11.747], [9.98, 6.447, 5.221], [7.762, 9.898, 12.119], [4.756, 4.007, 8.371], [5.877, 2.258, 11.737], [0.583, 4.335, 8.711], [7.299, 9.724, 9.483], [4.111, 9.104, 11.513], [0.914, 9.46, 8.961], [7.845, 2.907, 6.484], [0.928, 3.291, 12.031], [2.045, 0.074, 9.581], [8.814, 4.104, 5.963], [8.344, 1.584, 5.649], [6.611, 7.559, 8.28], [1.002, 4.284, 5.568], [5.262, 9.753, 6.639], [1.362, 9.98, 6.447], [8.335, 0.04, 6.171], [10.143, 5.045, 6.062], [0.344, -0.005, 14.379], [5.351, 8.254, 6.016], [6.328, 5.713, 13.385], [0.719, 0.814, 12.992], [2.798, 0.661, 8.275], [10.25, 5.817, 12.377], [8.425, 9.932, 10.65], [3.108, 1.581, 12.309], [9.176, 7.733, 5.86], [5.084, 4.227, 6.801], [10.095, 8.07, 7.156], [2.203, 3.553, 6.393], [0.196, 9.522, 7.512], [6.27, 3.27, 6.233], [4.989, 9.603, 8.226], [4.253, 2.671, 11.99], [9.394, 0.018, 7.426], [9.05, 0.848, 10.052], [4.593, 4.496, 9.86], [2.123, 1.965, 6.088], [3.6, 6.311, 11.767], [1.59, 0.017, 15.424], [6.097, 4.57, 10.439], [6.756, 10.362, 6.51], [8.835, 9.25, 5.242], [3.151, 7.85, 11.899], [9.433, 8.646, 10.672], [10.26, 2.956, 8.884], [2.582, 0.539, 6.675], [6.294, 7.138, 6.733], [3.167, 9.914, 10.49], [7.734, 7.048, 6.052], [4.987, 6.183, 12.58], [8.246, 3.148, 10.679], [6.886, 3.565, 11.418], [7.174, 4.422, 12.754], [2.344, 5.444, 12.263], [1.312, 1.197, 10.455], [10.331, 5.324, 7.664], [3.766, 3.316, 10.586], [0.802, 5.144, 10.086], [8.848, 2.32, 9.409], [5.92, 5.134, 14.846], [3.7, 4.014, 5.985], [6.04, 8.804, 9.183], [3.984, 7.608, 16.784], [2.398, 7.405, 20.941], [5.896, 0.722, 22.468], [0.648, 1.036, 20.642], [5.895, 3.529, 22.406], [3.831, 4.966, 16.54], [9.399, 2.155, 20.936], [5.893, 1.142, 17.057], [9.612, 10.144, 18.139], [2.396, 0.723, 22.463], [4.104, 3.871, 18.424], [0.549, 2.244, 16.888], [5.9, 8.782, 22.414], [5.899, 7.406, 20.945], [2.559, 2.611, 15.144], [2.252, 10.166, 18.2], [4.149, 10.071, 22.04], [2.414, 7.65, 18.822], [0.65, 10.073, 22.038], [4.203, 10.46, 16.57], [4.148, 1.037, 20.648], [9.399, 5.97, 22.466], [5.894, 5.969, 22.468], [7.652, 8.814, 20.463], [2.456, 1.25, 16.792], [0.648, 6.289, 20.646], [9.178, 1.199, 16.923], [5.915, 7.709, 18.714], [2.397, 5.969, 22.461], [4.148, 6.29, 20.646], [2.394, 3.53, 22.401], [7.648, 6.29, 20.653], [4.234, 2.466, 17.027], [4.142, 3.559, 20.451], [0.646, 4.818, 22.03], [5.808, 10.175, 18.527], [0.648, 8.81, 20.46], [2.358, 4.989, 18.664], [0.627, 3.695, 18.355], [4.144, 4.819, 22.032], [5.897, 2.155, 20.939], [9.322, 2.414, 18.757], [0.655, 5.027, 16.677], [7.649, 10.072, 22.044], [6.007, 2.381, 18.798], [2.397, 2.154, 20.932], [7.59, 9.01, 18.275], [2.401, 8.78, 22.41], [9.397, 3.531, 22.404], [0.643, 3.56, 20.447], [2.359, 6.353, 17.193], [4.336, 3.419, 15.114], [0.681, 8.937, 18.393], [7.527, 10.441, 16.776], [7.646, 3.564, 20.453], [7.648, 1.04, 20.654], [9.4, 8.782, 22.418], [7.954, 5.08, 16.671], [9.454, 4.959, 18.705], [7.646, 4.82, 22.037], [7.657, 3.808, 18.345], [4.124, 9.052, 18.209], [9.398, 7.666, 18.844], [9.403, 0.723, 22.465], [9.442, 6.345, 17.256], [2.37, 2.429, 18.732], [5.527, 1.793, 14.959], [7.842, 7.66, 16.808], [4.302, 3.738, 13.148], [4.157, 8.813, 20.458], [10.416, 9.004, 13.955], [9.399, 7.409, 20.946], [6.416, 0.616, 12.859], [5.872, 4.889, 18.367], [7.453, 3.854, 15.318], [9.286, 7.778, 12.738], [5.95, 6.395, 16.811], [0.942, 3.463, 15.424], [6.401, 8.602, 12.615], [4.835, 9.803, 12.748], [7.603, 2.52, 16.719], [0.028, 7.644, 9.617], [4.233, 0.103, 14.517], [0.667, 7.58, 16.882], [9.62, 0.838, 15.036], [7.275, 7.022, 13.362]]}, "run_times": ["melt and quench of 2 cells with the learned potential PET-MAD, 64 runs (158 atoms): 1,985 to 5,179 s each on 4 vCPUs (AMD EPYC, Intel Xeon).", "r²SCAN relaxation, 127 runs (158 atoms): 90 to 595 s each on 16 vCPUs (AMD EPYC, Intel Xeon).", "HSE06 single point, 4 runs (158 atoms): 403 to 1,016 s each on 16 vCPUs (AMD EPYC, Intel Xeon)."]}